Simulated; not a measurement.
{"formula": "Ca5Ta4O15", "space_group": "P-3c1", "property": "dielectric response", "method": {"name": "r²SCAN perturbation theory, at 0 K", "program": "dft", "known_error": "In our tests against measurements, in r²SCAN, electronic permittivities under 5, in transition metals' compounds, were typically 10% off (4 crystals), and static ones from 20 to 40 were 16% off (20, mostly measured at room temperature)."}, "notes": ["The indices and the reflectance, at normal incidence, hold well below the gap and above the vibrations, and the polarisability is by Clausius and Mossotti's relation. A single permittivity is a mean over directions, and the single index and the reflectance follow from the mean electronic permittivity. The principal indices are listed lowest first, and the birefringence is their spread.", "Tensors have x along a and y in the plane of a and b, and a Born tensor is that of the atom at its site's listed position, with a row for each direction of the field. An element's sites are numbered in the structure's order.", "The listed frequencies are harmonic, at Γ and transverse, with each degenerate set given once. Stability away from Γ wasn't calculated.", "The values leave out spin–orbit coupling.", "The remaining notes are on the crystal's structure and ground state.", "In a wide-gap oxide of Ti, V, Nb, Ta, Mo or W, the gap in r²SCAN is typically 0 to 15% below the measured edge of absorption, by our tests."], "caution": "Some of these results are doubtful; see the notes after them.", "values": {"static_permittivity": 33.9, "electronic_permittivity": 4.27, "ionic_permittivity": 29.6, "refractive_index": 2.07, "principal_refractive_indices": [1.989, 2.103, 2.103], "birefringence": 0.115, "reflectance_below_the_gap": 0.121, "electronic_polarisability_Å3_per_formula_unit": 37.1, "static_permittivity_tensor": [[40.3, 0, 0], [0, 40.3, 0], [0, 0, 21.0]], "electronic_permittivity_tensor": [[4.42, 0, 0], [0, 4.42, 0], [0, 0, 3.96]], "born_charges_e": [{"site": "Ca1", "mean": 2.33, "tensor": [[2.57, 0, 0], [0, 2.57, 0], [0, 0, 1.85]]}, {"site": "Ca2", "mean": 2.85, "tensor": [[2.68, -0.06, 0], [0.06, 2.68, 0], [0, 0, 3.18]]}, {"site": "Ca3", "mean": 2.45, "tensor": [[2.65, -0.24, 0], [0.24, 2.65, 0], [0, 0, 2.05]]}, {"site": "Ta1", "mean": 6.07, "tensor": [[6.37, -0.44, 0], [0.44, 6.37, 0], [0, 0, 5.45]]}, {"site": "Ta2", "mean": 7.05, "tensor": [[7.65, 0.68, 0], [-0.68, 7.65, 0], [0, 0, 5.83]]}, {"site": "O1", "mean": -2.85, "tensor": [[-1.98, 0, 0], [0, -4.12, -1.81], [0, -1.58, -2.45]]}, {"site": "O2", "mean": -2.38, "tensor": [[-1.78, 0.45, 0.3], [0.54, -3.16, -0.66], [0.49, -0.87, -2.21]]}, {"site": "O3", "mean": -2.72, "tensor": [[-1.86, -0.12, -0.1], [-0.24, -3.91, -1.52], [-0.19, -1.45, -2.37]]}], "infrared_active_frequencies_cm-1": [60, 88, 99, 126, 132, 146, 177, 178, 210, 215, 220, 221, 248, 259, 263, 272, 274, 279, 314, 317, 340, 365, 400, 423, 430, 432, 469, 583, 590, 598, 605, 653, 653, 825, 881], "permittivity_that_each_adds": [0.35, 8.09, 0.29, 0.05, 1.1, 2.8, 4.34, 0.0, 0.0, 0.04, 0.99, 2.6, 0.0, 1.36, 2.19, 0.28, 0.56, 0.63, 1.64, 0.29, 0.09, 0.11, 0.0, 0.09, 0.06, 0.02, 0.0, 0.82, 0.01, 0.52, 0.02, 0.05, 0.2, 0.0, 0.0], "other_optical_frequencies_cm-1": [45, 66, 88, 97, 101, 106, 124, 141, 147, 148, 153, 157, 171, 185, 196, 209, 214, 221, 226, 234, 243, 251, 257, 260, 269, 276, 282, 282, 283, 301, 309, 311, 321, 326, 354, 358, 360, 385, 388, 425, 427, 430, 431, 445, 446, 458, 468, 583, 590, 605, 653, 653, 767, 791, 794, 825, 848, 848, 881], "highest_polar_longitudinal_frequency_cm-1": 881}, "structure": {"cell": {"a": 5.506, "c": 22.698}, "sites": [["Ca", "2a", 0, 0, 0.25], ["Ca", "4d", "1/3", "2/3", 0.0194], ["Ca", "4d", "1/3", "2/3", 0.3671], ["Ta", "4c", 0, 0, 0.0927], ["Ta", "4d", "1/3", "2/3", 0.198], ["O", "6f", 0.4251, 0, 0.25], ["O", "12g", 0.0657, 0.3339, 0.444], ["O", "12g", 0.0823, 0.3248, 0.6549]], "relaxed_in": "r²SCAN", "starting_structure": "a guess, made by putting other elements into another crystal's structure, and relaxing or resizing it with learned potentials"}, "ground_state": {"method": "r²SCAN", "program": "dft", "energy_above_hull_meV_per_atom": 3, "magnetic_order": "none"}, "notes_on_the_results": {"notes": ["The k-mesh may be coarse for the vibrations. It wasn't refined further, since a small error in their forces would change the static permittivity by under 4%.", "Of the 29.6 that the ions add to the mean permittivity, 8.09 comes from the vibration at 88 cm⁻¹ (kinetic energy 47% O, 37% Ta and 16% Ca), 4.34 from that at 177 cm⁻¹ (56% O, 28% Ca and 16% Ta) and 2.80 from that at 146 cm⁻¹ (51% O, 28% Ta and 20% Ca). The lowest vibration that adds 0.1 or more is at 60 cm⁻¹ (58% Ta, 22% Ca and 20% O), and adds 0.35. The polar vibrations' mean frequency, weighted by what each adds and taken over inverse squares, is 133 cm⁻¹.", "The lowest optical vibration's kinetic energy is 63% Ta, 25% O and 12% Ca, and the highest one's 100% O.", "The structure's symmetry forbids piezoelectricity.", "The remaining notes are on the crystal's structure and ground state.", "Learned potentials relaxed some other structures of this formula and put them higher, and DFT didn't calculate them, so one may still be lower."]}, "run_times": {"this_property": ["r²SCAN DFPT Γ-point phonons, permittivity and Born charges with their ground state (48 atoms, 16 k-points, further k-points of its own for the field's response): 3.3 min on 16 vCPUs (AMD EPYC)."]}}